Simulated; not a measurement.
{"material": "amorphous Si₈₀Ca₂₀ oxynitride with 44% N", "nominal_atomic_percent": {"Ca": 8.08, "N": 26.23, "O": 33.38, "Si": 32.32}, "how_its_cells_were_made": "The learned potential PET-MAD-S 1.6 cooled 6 melts of about 99 atoms (starting temperature 3700 to 4200 K) at 82 to 92 K/ps, with its pressure corrected to DFT's, to 45% of their starting temperature, and then to 300 K in a few ps. VASP, in r²SCAN+rVV10 without spin, then relaxed each glass's atoms and volume at 0 K. Springs kept the hot anions from pairing. So fast a quench leaves more disorder than a real glass has, and the composition may really crystallise or unmix.", "cell": "Number 3 of 6. One cell's values scatter about the glass's.", "atoms_in_the_cell": {"Ca": 8, "N": 26, "O": 33, "Si": 32}, "structure": {"method": "A learned potential's quench, last relaxed in r²SCAN+rVV10 by our DFT code.", "cubic_cell_side_angstrom": 10.802, "positions_angstrom": {"Ca": [[8.13, 8.01, 7.5], [9.08, 0.08, 4.87], [4.69, 6.95, 2.85], [1.19, 6.52, 9.61], [5.47, 0.38, 3.43], [3.4, 7.27, 7.19], [1.84, 1.95, 3.79], [2.44, 10.34, 8.87]], "N": [[6.9, 3.07, 1.7], [0.27, 5.03, 1.17], [2.58, 5.84, 2.82], [5.83, 4.16, 5.99], [5.85, 4.81, 10.37], [3.59, 2.55, 5.19], [9.79, 2.61, 2.67], [7.74, 0.49, 2.6], [10.14, 7.42, 10.69], [8.65, 1.24, 8.97], [5.91, 2.05, 9.58], [10.47, 2.27, 0.05], [7.24, 9.54, 5.62], [0.36, 9.12, 4.8], [3.57, 0.98, 2.2], [10.15, 10.52, 6.95], [3.64, 1.18, 7.78], [1.82, 3.16, 1.67], [5.18, 6.18, 8.02], [7.59, 5.44, 7.84], [6.85, 1.51, 6.77], [10.43, 7.7, 7.17], [9.71, 10.23, 0.74], [7.09, 2.51, 4.13], [4.97, 7.44, 0.73], [7.69, 8.88, 0.78]], "O": [[2.94, 9.48, 0.61], [8.46, 3.38, 6.33], [3.51, 5.42, 5.31], [0.17, 7.46, 2.47], [8.72, 6.19, 1.87], [6.55, 10.39, 8.11], [4.91, 4.22, 3.48], [9.16, 9.26, 3.18], [4.31, 3.33, 0.83], [7.01, 7.6, 3.37], [2.31, 9.58, 3.16], [9.85, 3.75, 8.58], [1.92, 9.2, 6.73], [0.91, 6.17, 5.05], [1.24, 0.46, 1.31], [5.11, 8.93, 4.0], [9.26, 6.99, 4.37], [5.27, 9.37, 10.08], [6.32, 7.0, 5.75], [2.85, 5.34, 0.16], [2.5, 0.21, 5.21], [3.16, 1.48, 10.33], [0.3, 0.12, 9.49], [2.99, 8.06, 9.38], [1.64, 5.96, 7.56], [7.05, 7.29, 9.7], [3.73, 3.68, 9.1], [8.09, 3.5, 10.29], [2.86, 7.82, 4.83], [7.32, 5.09, 3.67], [9.01, 9.35, 9.12], [10.04, 5.2, 6.54], [4.92, 0.09, 5.75]], "Si": [[8.45, 10.0, 1.87], [6.41, 8.36, 4.73], [2.37, 6.26, 4.4], [2.59, 10.45, 1.85], [4.16, 4.48, 10.44], [0.23, 9.12, 6.56], [7.03, 2.9, 5.8], [6.4, 5.88, 9.13], [10.21, 6.53, 1.3], [9.21, 8.8, 10.66], [6.36, 10.69, 6.49], [6.16, 5.66, 6.76], [10.25, 8.16, 3.73], [1.98, 4.93, 1.59], [3.64, 1.12, 6.11], [6.97, 1.18, 8.5], [4.36, 4.01, 5.07], [3.16, 2.16, 1.06], [3.97, 8.46, 10.62], [0.0, 0.59, 0.27], [8.96, 4.46, 7.41], [8.13, 6.42, 3.34], [6.45, 3.8, 3.17], [2.1, 9.36, 4.82], [4.15, 2.08, 9.08], [6.57, 3.28, 10.8], [0.39, 6.3, 6.62], [9.72, 10.74, 8.53], [10.8, 3.26, 1.45], [6.3, 8.27, 0.03], [9.31, 2.67, 9.67], [8.15, 2.12, 2.64]]}}, "density": {"method": "The volume that VASP's r²SCAN+rVV10 gave after the learned potential's quench.", "known_error": "It was 4% from the measured density (root mean square) in 45 oxide glasses and dense films.", "g_per_cm3": 2.78}, "thermal_conductivity": {"method": "Calculated by the harmonic theory of Allen and Feldman, in r²SCAN+rVV10 without spin, by our plane-wave PAW DFT code. That relaxed the cell's atoms again at its volume, to 0.003 eV/Å, and found its force constants by perturbation theory, at 500 eV and Γ. They were interpolated to 4×4×4 wavevectors, with the long-ranged forces of the Born charges. A mode's diffusivity sums its couplings to the others by the heat flux, and we gave that sum's delta function a Gaussian's standard deviation of 1.6 meV, which is four spacings of the lower half of the modes. The modes have Bose–Einstein statistics, and the structure is frozen at every temperature. Anharmonicity, the long free paths of sound waves, any electrons' heat and a film's interfaces are left out.", "known_error": "It usually reads low, and it failed its check on films. For about 55 bulk oxide glasses at room temperature, it gave a median 0.8 of the measured value, and 0.65 to 1.1 for eight in ten. About a quarter of those were measured as diffusivities, which we multiplied by our own heat capacities. For 19 oxide and nitride films the median was 0.8 too, but that range was 0.5 to 1.6, and it predicted the changes between one laboratory's films no better than assuming none. In–Zn and In–Ga–Zn oxides read 0.45 to 0.75, and no oxide of Hf or Zr could be checked. Other temperatures are nearly unchecked, and the cold values can be much lower still, as Si₃N₄'s was at 100 K.", "at_300_k_w_per_m_k": 1.04, "along_x_y_and_z_at_300_k_w_per_m_k": [1.01, 1.07, 1.05], "by_temperature_w_per_m_k": {"100 K": 0.456, "150 K": 0.675, "200 K": 0.836, "250 K": 0.953, "300 K": 1.04, "400 K": 1.16, "500 K": 1.23, "600 K": 1.28}}, "dielectric_response": {"method": "Perturbation theory in r²SCAN+rVV10 by our DFT code, on a shifted 2×2×2 mesh, with the ions' part from the harmonic modes at Γ. One soft mode can dominate that part in a cell.", "known_error": "These weren't themselves checked against measurements. In 356 oxide cells both constants were a median 2% above those of a method in VASP, whose static constant erred by about 25% against measured oxides. That one was 1.6 to 1.8 times too high for five of nine films with much La or Zr, and only 0.4 to 0.6 of the four highest measured constants, those of Nb₂O₅, SrTa₂O₆, LaLuO₃ and a bismuth borate.", "electronic_dielectric_constant": 3.12, "static_dielectric_constant": 7.59, "mean_born_charges_e": {"Ca": 2.37, "N": -2.23, "O": -1.88, "Si": 3.16}}, "run_times": ["r²SCAN+rVV10 relaxation, perturbation theory with a field and Allen–Feldman sums in our DFT code (99 atoms): 368 s on 16 vCPUs (AMD EPYC)."]}